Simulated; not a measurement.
{"formula": "Cu2ZnSnS4", "space_group": "I-4", "property": "self-trapping of a carrier as a small polaron", "of": {"carrier": "electron"}, "method": {"name": "r²SCAN supercell at one k-point, searched from several distortions in PBEsol, with the carrier's self-interaction avoided by taking its energy from an orbital of the distorted, neutral cell and its forces from a run with a twentieth of it, and corrected for the cell's size", "program": "VASP 6.6.1, with our DFT code for the permittivities, and pydefect 0.10.1 for the correction", "known_error": "In 34 cases in oxides and halides, of which only three were free holes, it agreed with measurement on whether a carrier traps itself."}, "notes": ["A starting distortion around a single atom was calculated for Sn and Cu, and for no other element.", "Only a few of the crystal's bonds and sites were distorted, so a trap elsewhere isn't ruled out.", "The values leave out spin–orbit coupling.", "The remaining notes are on the crystal's structure and ground state.", "r²SCAN puts Cu's and Ag's filled d levels too high, so such a compound's gap is typically 0.6 to 1.1 eV too narrow, and can close."], "values": {"trapping_energy_eV": 0.0}, "structure": {"cell": {"a": 5.414, "c": 10.823}, "sites": [["Cu", "2a", 0, 0, 0], ["Cu", "2c", 0, 0.5, 0.25], ["Zn", "2b", 0, 0, 0.5], ["Sn", "2d", 0, 0.5, 0.75], ["S", "8g", 0.2422, 0.2642, 0.3791]], "relaxed_in": "r²SCAN", "starting_structure": "a measured one from the Crystallography Open Database"}, "ground_state": {"method": "r²SCAN", "program": "our DFT code", "energy_above_hull_meV_per_atom": 2, "magnetic_order": "none"}, "notes_on_the_results": {"notes": ["The supercell has 48 atoms, and its images lie 10.1 Å apart. In that cell, at one mean-value k-point, away from Γ, VASP relaxed three starting distortions with PBEsol, in which none bound the electron, and then the likeliest of them with r²SCAN. In r²SCAN, at that k-point, the undistorted cell's lowest empty orbital is 53% on S, 33% on Sn and 13% on Cu, counting only what lies within spheres about the atoms, which would miss much of it if it is s-like.", "No self-trapped electron was found. Held on and around one Sn (one with 4 S neighbours), it costs 0.41 eV more than a free electron at the conduction-band bottom, and is on the verge of spreading out. So the trapping energy is given as 0. A large polaron, wider than the cell, isn't ruled out."]}, "run_times": {"this_property": ["Our DFT code, r²SCAN DFPT permittivity and Born charges with their ground state (8 atoms, 4×4×4 k-mesh): 4.4 min on 4 vCPUs (AMD EPYC).", "Our DFT code, r²SCAN DFPT Γ-point phonons with their ground state (8 atoms, 4×4×4 k-mesh): 4.3 min on 16 vCPUs (AMD EPYC).", "pydefect, finite-size charge corrections: 3 s on 4 vCPUs (Intel Xeon)."]}}